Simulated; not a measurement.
{"formula": "KB3SeO7", "space_group": "P2_1/c", "property": "electric field gradients and quadrupole couplings", "method": {"name": "r²SCAN", "program": "dft", "known_error": "In our tests on 74 crystals, 83 quadrupole couplings of various elements lay typically 10% from the measured ones, and within 25% four times in five, though small ones can be far off."}, "notes": ["The gradients are for atoms at rest. Vzz is the tensor's principal value of largest size. A coupling is the size of eQVzz/h, for the isotope's tabulated quadrupole moment Q (Stone, IAEA, INDC(NDS)-0833, 2021). A site's number counts its element's sites in the structure's order.", "The remaining notes are on the crystal's structure and ground state.", "The gap in r²SCAN is typically 20 to 30% too narrow, by our tests."], "caution": "Some of these results are doubtful; see the notes after them.", "values": {"sites": {"K": {"Vzz_1e21_V_per_m2": -1.31, "asymmetry": 0.95, "isotope": "39K", "quadrupole_coupling_size_MHz": 1.91, "highest_NQR_line_MHz": 1.09}, "B1": {"Vzz_1e21_V_per_m2": 2.61, "asymmetry": 0.22, "Vzz_axis": "at 90° to its shortest bond (to O)", "isotope": "11B", "quadrupole_coupling_size_MHz": 2.57, "highest_NQR_line_MHz": 1.29}, "B2": {"Vzz_1e21_V_per_m2": 2.51, "asymmetry": 0.16, "Vzz_axis": "at 90° to its shortest bond (to O)", "isotope": "11B", "quadrupole_coupling_size_MHz": 2.46, "highest_NQR_line_MHz": 1.24}, "B3": {"Vzz_1e21_V_per_m2": 0.192, "asymmetry": 0.8, "Vzz_axis": "at 76° to its shortest bond (to O)", "isotope": "11B", "quadrupole_coupling_size_MHz": 0.188, "highest_NQR_line_MHz": 0.104}, "Se": {"Vzz_1e21_V_per_m2": -37.9, "asymmetry": 0.23}, "O1": {"Vzz_1e21_V_per_m2": 9.34, "asymmetry": 0.48, "isotope": "17O", "quadrupole_coupling_size_MHz": 5.78, "highest_NQR_line_MHz": 1.67}, "O2": {"Vzz_1e21_V_per_m2": 7.86, "asymmetry": 0.49, "isotope": "17O", "quadrupole_coupling_size_MHz": 4.87, "highest_NQR_line_MHz": 1.4}, "O3": {"Vzz_1e21_V_per_m2": 13.9, "asymmetry": 0.54, "isotope": "17O", "quadrupole_coupling_size_MHz": 8.63, "highest_NQR_line_MHz": 2.46}, "O4": {"Vzz_1e21_V_per_m2": 8.3, "asymmetry": 0.23, "isotope": "17O", "quadrupole_coupling_size_MHz": 5.14, "highest_NQR_line_MHz": 1.53}, "O5": {"Vzz_1e21_V_per_m2": 8.6, "asymmetry": 0.16, "isotope": "17O", "quadrupole_coupling_size_MHz": 5.32, "highest_NQR_line_MHz": 1.59}, "O6": {"Vzz_1e21_V_per_m2": 14.1, "asymmetry": 0.25, "isotope": "17O", "quadrupole_coupling_size_MHz": 8.74, "highest_NQR_line_MHz": 2.59}, "O7": {"Vzz_1e21_V_per_m2": 13.4, "asymmetry": 0.63, "isotope": "17O", "quadrupole_coupling_size_MHz": 8.3, "highest_NQR_line_MHz": 2.33}}}, "structure": {"cell": {"a": 4.6, "b": 17.814, "c": 8.664, "beta": 96.47}, "sites": [["K", "4e", 0.1643, 0.1045, 0.423], ["B", "4e", 0.0291, 0.6886, 0.5176], ["B", "4e", 0.028, 0.7374, 0.7747], ["B", "4e", 0.2004, 0.6084, 0.7416], ["Se", "4e", 0.31, 0.0196, 0.8082], ["O", "4e", 0.0149, 0.1995, 0.1402], ["O", "4e", 0.0372, 0.246, 0.8847], ["O", "4e", 0.0378, 0.5408, 0.787], ["O", "4e", 0.1305, 0.622, 0.575], ["O", "4e", 0.1352, 0.6725, 0.8371], ["O", "4e", 0.3771, 0.5556, 0.2112], ["O", "4e", 0.4853, 0.0929, 0.7168]], "relaxed_in": "r²SCAN", "starting_structure": "a calculated one from the Materials Project"}, "ground_state": {"method": "r²SCAN", "program": "dft", "energy_above_hull_meV_per_atom": 0, "magnetic_order": "none"}, "notes_on_the_results": {"notes": ["By Löwdin's projections, B1's p orbital along the axis of Vzz holds 0.49 electrons, and the two across it 0.60 each on average; B2's p orbital along the axis of Vzz holds 0.50 electrons, and the two across it 0.61 each on average; B3's p orbital along the axis of Vzz holds 0.58 electrons, and the two across it 0.58 each on average. These counts move charge from anions to cations, so they compare only between sites with like neighbours, and to about 0.03 electron. In our tests an imbalance of under 0.2 electron followed the gradient poorly.", "Where the asymmetry is near 1, Vzz's sign and axis say little."]}, "run_times": {"this_property": ["r²SCAN single point with electric field gradients (48 atoms, 64 k-points): 25 s on 16 vCPUs (AMD EPYC).", "r²SCAN single point (48 atoms, 64 k-points): 43 s on 16 vCPUs (AMD EPYC).", "Together these used 18 vCPU-minutes."]}}